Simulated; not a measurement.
{"material": "ZrOs on Ga₂AsP(001)", "family": "metallic compounds on III–V and II–VI semiconductors", "design": {"semiconductor": "Ga2AsP", "face": "(001)", "contact": "ZrOs"}, "name": "ZrOs on Ga₂AsP(001)", "semiconductor": "Ga2AsP", "semiconductor_face": "(001)", "contact": "ZrOs", "contact_structure": "relaxed from COD 1523503", "contact_space_group": "Pm-3m", "spin": "none, so any magnetic order is left out", "terminating_element": null, "segregated_element": null, "method": "Periodic cells of alternating semiconductor and contact, each with two interfaces and its own orientation of the contact, which takes the strain. The learned potential PET-MAD chose each cell's endings and arrangement. Our DFT code then relaxed all but the semiconductor's middle in r²SCAN (PAW, 480 eV). A barrier joins r²SCAN's Fermi level to the bulk's HSE06 band edges through the electrostatic potential in that middle, with spin–orbit coupling in the valence edge. It and the interface energy are means of the cell's two interfaces. The interface energy is against the bulk semiconductor and the strained contact, whose strain energy is the learned potential's, at the chemical potentials given, and against the pure element for any added atoms. A relaxation has settled once its forces are under 0.12 eV/Å and the next step promises under 0.03 eV, or once they are under 0.35 eV/Å and two steps have gained under 0.03 eV.", "check_against_measurements": {"summary": "This method failed its comparison with measurements on such contacts. Against 47 published barriers of cleanly laid contacts on III–V crystals, nearly all pure metals and two on an antimony-covered face, it was 0.30 eV off (root mean square), and 0.19 eV too low on average. The difference between two contacts on one crystal was 0.22 eV off, which is worse than the 0.17 eV of predicting none, though the difference between two semiconductors under one metal did beat that. These compounds, the ordered alloys and interface energies are unchecked. So these values are this method's, and aren't known to be a real contact's.", "properties": {}}, "notes": ["arsenic's chemical potential is against its layers as r²SCAN relaxed them, which lie much further apart than in grey arsenic", "every interface is clean and at 0 K; the search lets the outer 3 to 4 Å of each crystal mix, which for a reactive metal can take up most or all of the contact, as that may be only 11 Å thick", "the search is short and can miss the lowest arrangement, and the barriers have no image lowering or band bending", "the k-mesh is shifted to leave out the zone's centre, so states at a band's very edge aren't sampled; a negative barrier means that the Fermi level lies in the band, and its size is rough", "VASP supplied the band edges' small steps from the k-mesh to the true extrema, and the spin–orbit shift", "Ga₂AsP is an ordered crystal, which stands for the alloy with equal parts"], "caution": "Some of these results are doubtful; see the notes after them.", "electron_barrier_eV": 0.91, "hole_barrier_eV": 0.9, "hse06_band_gap_eV": 1.81, "interface_energy_J_per_m2": 0.82, "values_are": "means over the cells", "cells_without_a_result": 0, "barrier_standard_error_eV": 0.11, "barrier_standard_error_is": "from the difference between a cell's two interfaces", "chemical_potentials_against_the_elements_eV": {"Ga": -0.32, "As": -0.64, "P": -0.64, "Zr": -0.63, "Os": -0.63}, "cells": [{"contact_face": "(111)", "contact_strains_percent": [1.9, -1.9], "area_angstrom2": 92.7, "formula": "As30Ga54Os31P31Zr36", "electron_barrier_eV": 0.93, "hole_barrier_eV": 0.88, "interface_energy_J_per_m2": 0.74, "k_mesh": [4, 2, 1], "largest_force_eV_per_angstrom": 0.117, "relaxation_settled": true, "thickest_mixed_layer_angstrom": 1.9, "contact_atoms": 67, "contact_atoms_over_3.6_angstrom_from_the_semiconductors": 37, "structure_from_the_learned_potential": {"lattice_angstrom": [[0.0, 7.861, 0.0], [-11.791, -3.931, 0.0], [-0.466, 0.466, 39.303]], "species": ["Os", "Os", "Os", "Os", "Os", "Zr", "Zr", "Zr", "Zr", "Zr", "Os", "Os", "Os", "Os", "Os", "P", "Zr", "Zr", "Os", "Zr", "P", "P", "P", "Zr", "P", "Zr", "P", "Zr", "Ga", "Ga", "Ga", "Ga", "Ga", "Ga", "As", "As", "As", "As", "As", "As", "Ga", "Ga", "Ga", "Ga", "Ga", "Ga", "P", "P", "P", "P", "P", "P", "Ga", "Ga", "Ga", "Ga", "Ga", "Ga", "As", "As", "As", "As", "As", "As", "Ga", "Ga", "Ga", "Ga", "Ga", "Ga", "P", "P", "P", "P", "P", "P", "Ga", "Ga", "Ga", "Ga", "Ga", "Ga", "As", "As", "As", "As", "As", "As", "Ga", "Ga", "Ga", "Ga", "Ga", "Ga", "P", "P", "P", "P", "P", "P", "Ga", "Ga", "Ga", "Ga", "Ga", "Ga", "As", "As", "As", "As", "As", "As", "Ga", "Ga", "Ga", "Ga", "Ga", "Ga", "P", "P", "P", "P", "P", "P", "Ga", "Ga", "Ga", "Ga", "Ga", "Ga", "As", "As", "As", "As", "Zr", "P", "As", "As", "Zr", "Zr", "Zr", "Zr", "Os", "Os", "Os", "Os", "Os", "Zr", "Zr", "Zr", "Zr", "Zr", "Os", "Os", "Os", "Os", "Os", "Zr", "Zr", "Zr", "Zr", "Zr", "Os", "Os", "Os", "Os", "Os", "Zr", "Zr", "Zr", "Zr", "Zr", "Os", "Os", "Os", "Os", "Os", "Zr", "Zr", "Zr", "Zr", "Zr"], "cartesian_positions_angstrom": [[-2.311, 4.601, -17.585], [-11.733, -3.242, -17.521], [-7.014, 4.603, -17.527], [-9.362, 0.659, -17.482], [-4.622, 0.681, -17.492], [-4.688, 5.935, -16.662], [-6.991, 1.996, -16.611], [-11.685, 2.058, -16.548], [-9.451, -1.958, -16.493], [-2.247, 1.922, -16.484], [-9.276, 3.256, -15.785], [-6.978, -0.625, -15.75], [-0.134, 3.484, -15.696], [-2.386, 7.031, -15.695], [-4.481, 3.409, -15.645], [-2.282, 4.604, -15.243], [-7.162, 4.62, -14.593], [-4.767, 0.826, -14.547], [-11.671, -3.605, -14.49], [-9.173, 0.601, -14.495], [-10.637, -1.546, -14.056], [-2.163, 0.266, -13.641], [-9.708, 3.117, -13.542], [-4.122, 5.663, -13.52], [-6.676, -0.822, -13.453], [-0.664, 5.795, -13.409], [-5.296, 3.21, -13.349], [-1.361, 2.758, -13.334], [-10.79, 0.028, -11.992], [-7.863, 3.794, -11.959], [-11.535, -3.708, -11.903], [-4.011, 0.1, -11.866], [-8.211, -0.121, -11.714], [-3.494, 3.746, -11.695], [-0.012, 5.995, -10.58], [-11.762, -1.778, -10.496], [-3.996, 5.866, -10.464], [-7.794, 1.904, -10.424], [-7.93, -2.119, -10.386], [-3.877, 1.892, -10.229], [-1.964, 5.951, -9.054], [-9.808, 2.005, -9.049], [-5.96, 5.862, -8.978], [-9.828, -1.985, -8.922], [-5.921, 1.95, -8.888], [-1.881, 1.977, -8.888], [-9.849, 0.032, -7.667], [-1.942, 3.989, -7.655], [-1.926, -0.008, -7.619], [-5.904, -0.04, -7.618], [-9.857, 3.91, -7.619], [-5.89, 3.928, -7.603], [-7.88, 0.002, -6.278], [-7.871, 3.931, -6.269], [-3.927, -0.003, -6.274], [-3.916, 3.937, -6.273], [0.008, -0.013, -6.248], [0.009, 3.944, -6.275], [-7.861, 1.965, -4.842], [-7.861, -1.965, -4.842], [-3.93, 1.965, -4.842], [-3.93, 5.896, -4.842], [-11.791, -1.965, -4.842], [-11.791, 1.965, -4.842], [-9.826, 1.965, -3.402], [-9.826, -1.965, -3.402], [-5.896, 1.965, -3.402], [-5.896, 5.896, -3.402], [-1.965, 1.965, -3.402], [-1.965, 5.896, -3.402], [-9.826, 0.0, -2.06], [-9.826, 3.931, -2.06], [-5.896, 0.0, -2.06], [-5.896, 3.931, -2.06], [-1.965, 0.0, -2.06], [-1.965, 3.931, -2.06], [-7.861, 0.0, -0.719], [-7.861, 3.931, -0.719], [-3.93, 0.0, -0.719], [-3.93, 3.931, -0.719], [0.0, 0.0, -0.719], [0.0, 3.931, -0.719], [-7.861, 1.965, 0.719], [-7.861, -1.965, 0.719], [-3.93, 1.965, 0.719], [-3.93, 5.896, 0.719], [-11.791, -1.965, 0.719], [-11.791, 1.965, 0.719], [-9.826, 1.965, 2.159], [-9.826, -1.965, 2.159], [-5.896, 1.965, 2.159], [-5.896, 5.896, 2.159], [-1.965, 1.965, 2.159], [-1.965, 5.896, 2.159], [-9.826, 0.0, 3.501], [-9.826, 3.931, 3.501], [-5.896, 0.0, 3.501], [-5.896, 3.931, 3.501], [-1.965, 0.0, 3.501], [-1.965, 3.931, 3.501], [-7.861, 0.0, 4.842], [-7.861, 3.931, 4.842], [-3.93, 0.0, 4.842], [-3.93, 3.931, 4.842], [0.0, 0.0, 4.842], [0.0, 3.931, 4.842], [-7.908, 1.958, 6.298], [-7.853, -1.972, 6.311], [-3.974, 1.975, 6.251], [-3.888, 5.906, 6.252], [-11.8, -1.973, 6.311], [-11.744, 1.958, 6.299], [-5.94, 1.98, 7.682], [-5.824, -1.881, 7.68], [-1.921, 5.913, 7.684], [-2.037, 2.051, 7.681], [-9.826, -2.002, 7.766], [-9.826, 1.862, 7.809], [-5.808, 3.974, 8.946], [-2.052, 0.045, 8.949], [-1.921, 4.006, 9.088], [-5.942, 0.074, 9.088], [-9.825, 3.805, 9.217], [-9.828, -0.114, 9.242], [-7.727, 4.521, 10.218], [-0.132, 0.594, 10.221], [-3.927, 4.008, 10.392], [-3.936, 0.077, 10.391], [-7.807, -0.683, 10.438], [-0.058, 3.25, 10.439], [-3.079, 2.116, 11.824], [-4.779, 6.048, 11.827], [-6.813, 2.885, 11.93], [-1.039, 6.809, 11.924], [-9.823, 2.545, 11.948], [-9.827, -2.886, 12.565], [-8.364, 0.322, 12.802], [-11.284, 0.323, 12.8], [-0.569, 1.462, 12.944], [-7.295, 5.395, 12.942], [-2.651, 4.85, 13.168], [-5.211, 0.918, 13.168], [-7.553, 2.334, 14.238], [-0.309, 6.265, 14.238], [-9.826, -1.302, 14.252], [-2.886, 2.355, 14.3], [-4.978, -1.575, 14.304], [-9.827, 3.713, 14.961], [-2.693, -0.254, 15.057], [-5.17, 3.676, 15.054], [-0.42, 3.702, 15.251], [-7.441, -0.229, 15.255], [-0.39, 1.092, 16.015], [-7.476, 5.019, 16.018], [-2.742, 4.998, 16.06], [-5.123, 1.068, 16.065], [-9.828, 1.11, 16.155], [-7.509, 2.432, 17.017], [-5.078, -1.545, 17.056], [-0.353, 6.367, 17.016], [-9.83, -1.534, 17.016], [-2.787, 2.384, 17.054], [-5.125, 3.714, 17.944], [-2.744, -0.211, 17.942], [-9.831, 3.747, 17.966], [-7.467, -0.218, 18.005], [-0.405, 3.715, 18.008], [-9.838, 1.119, 18.905], [-7.477, 5.038, 18.917], [-2.74, 5.036, 18.894], [-0.391, 1.116, 18.922], [-5.119, 1.113, 18.923], [-7.471, 2.43, 19.882], [-5.108, -1.502, 19.868], [-0.4, 6.368, 19.885], [-9.843, -1.496, 19.898], [-2.759, 2.432, 19.9], [-0.39, 3.752, 20.824], [-9.822, 3.758, 20.78], [-5.099, 3.722, 20.802], [-2.745, -0.166, 20.794], [-7.517, -0.189, 20.781]]}, "structure_relaxed_in_r2scan": {"lattice_angstrom": [[0.0, 7.861, 0.0], [-11.791, -3.931, 0.0], [-0.467, 0.469, 39.301]], "species": ["Os", "Os", "Os", "Os", "Os", "Zr", "Zr", "Zr", "Zr", "Zr", "Os", "Os", "Os", "Os", "Os", "P", "Zr", "Zr", "Os", "Zr", "P", "P", "P", "Zr", "P", "Zr", "P", "Zr", "Ga", "Ga", "Ga", "Ga", "Ga", "Ga", "As", "As", "As", "As", "As", "As", "Ga", "Ga", "Ga", "Ga", "Ga", "Ga", "P", "P", "P", "P", "P", "P", "Ga", "Ga", "Ga", "Ga", "Ga", "Ga", "As", "As", "As", "As", "As", "As", "Ga", "Ga", "Ga", "Ga", "Ga", "Ga", "P", "P", "P", "P", "P", "P", "Ga", "Ga", "Ga", "Ga", "Ga", "Ga", "As", "As", "As", "As", "As", "As", "Ga", "Ga", "Ga", "Ga", "Ga", "Ga", "P", "P", "P", "P", "P", "P", "Ga", "Ga", "Ga", "Ga", "Ga", "Ga", "As", "As", "As", "As", "As", "As", "Ga", "Ga", "Ga", "Ga", "Ga", "Ga", "P", "P", "P", "P", "P", "P", "Ga", "Ga", "Ga", "Ga", "Ga", "Ga", "As", "As", "As", "As", "Zr", "P", "As", "As", "Zr", "Zr", "Zr", "Zr", "Os", "Os", "Os", "Os", "Os", "Zr", "Zr", "Zr", "Zr", "Zr", "Os", "Os", "Os", "Os", "Os", "Zr", "Zr", "Zr", "Zr", "Zr", "Os", "Os", "Os", "Os", "Os", "Zr", "Zr", "Zr", "Zr", "Zr", "Os", "Os", "Os", "Os", "Os", "Zr", "Zr", "Zr", "Zr", "Zr"], "cartesian_positions_angstrom": [[-2.306, 4.581, -17.563], [-11.724, -3.257, -17.522], [-7.016, 4.581, -17.548], [-9.337, 0.639, -17.487], [-4.626, 0.665, -17.504], [-4.695, 5.904, -16.629], [-6.975, 1.962, -16.594], [-11.686, 2.042, -16.507], [-9.431, -1.983, -16.476], [-2.251, 1.9, -16.454], [-9.241, 3.234, -15.772], [-6.951, -0.665, -15.728], [-0.138, 3.435, -15.689], [-2.398, 7.021, -15.671], [-4.508, 3.359, -15.662], [-2.316, 4.57, -15.202], [-7.119, 4.606, -14.597], [-4.76, 0.827, -14.537], [-11.711, -3.681, -14.503], [-9.224, 0.607, -14.48], [-10.629, -1.618, -14.066], [-2.174, 0.297, -13.625], [-9.754, 3.086, -13.536], [-4.278, 5.725, -13.495], [-6.704, -0.816, -13.424], [-0.78, 5.776, -13.372], [-5.236, 3.24, -13.358], [-1.279, 2.748, -13.317], [-10.809, 0.068, -12.003], [-7.874, 3.867, -11.972], [-11.331, -3.742, -11.891], [-3.913, 0.147, -11.845], [-8.268, -0.091, -11.706], [-3.346, 3.794, -11.705], [0.005, 5.999, -10.565], [-11.759, -1.78, -10.534], [-3.98, 5.889, -10.485], [-7.802, 1.946, -10.441], [-7.938, -2.081, -10.367], [-3.886, 1.948, -10.249], [-1.948, 5.938, -9.061], [-9.799, 2.008, -9.042], [-5.944, 5.878, -8.991], [-9.848, -1.972, -8.923], [-5.923, 1.956, -8.911], [-1.887, 1.962, -8.92], [-9.852, 0.038, -7.654], [-1.935, 3.975, -7.655], [-1.937, -0.014, -7.625], [-5.907, -0.029, -7.618], [-9.856, 3.919, -7.615], [-5.89, 3.936, -7.611], [-7.884, -0.001, -6.29], [-7.868, 3.933, -6.282], [-3.93, -0.001, -6.288], [-3.911, 3.935, -6.29], [0.001, -0.015, -6.261], [0.005, 3.946, -6.282], [-7.861, 1.965, -4.842], [-7.861, -1.965, -4.842], [-3.93, 1.965, -4.842], [-3.93, 5.896, -4.842], [-11.791, -1.965, -4.842], [-11.791, 1.965, -4.842], [-9.826, 1.965, -3.402], [-9.826, -1.965, -3.402], [-5.896, 1.965, -3.402], [-5.896, 5.896, -3.402], [-1.965, 1.965, -3.402], [-1.965, 5.896, -3.402], [-9.826, 0.0, -2.06], [-9.826, 3.931, -2.06], [-5.896, 0.0, -2.06], [-5.896, 3.931, -2.06], [-1.965, 0.0, -2.06], [-1.965, 3.931, -2.06], [-7.861, 0.0, -0.719], [-7.861, 3.931, -0.719], [-3.93, 0.0, -0.719], [-3.93, 3.931, -0.719], [0.0, 0.0, -0.719], [0.0, 3.931, -0.719], [-7.861, 1.965, 0.719], [-7.861, -1.965, 0.719], [-3.93, 1.965, 0.719], [-3.93, 5.896, 0.719], [-11.791, -1.965, 0.719], [-11.791, 1.965, 0.719], [-9.826, 1.965, 2.159], [-9.826, -1.965, 2.159], [-5.896, 1.965, 2.159], [-5.896, 5.896, 2.159], [-1.965, 1.965, 2.159], [-1.965, 5.896, 2.159], [-9.826, 0.0, 3.501], [-9.826, 3.931, 3.501], [-5.896, 0.0, 3.501], [-5.896, 3.931, 3.501], [-1.965, 0.0, 3.501], [-1.965, 3.931, 3.501], [-7.861, 0.0, 4.842], [-7.861, 3.931, 4.842], [-3.93, 0.0, 4.842], [-3.93, 3.931, 4.842], [0.0, 0.0, 4.842], [0.0, 3.931, 4.842], [-7.912, 1.961, 6.295], [-7.841, -1.971, 6.299], [-3.99, 1.973, 6.247], [-3.872, 5.903, 6.248], [-11.812, -1.971, 6.298], [-11.741, 1.961, 6.295], [-5.95, 1.982, 7.703], [-5.808, -1.888, 7.682], [-1.912, 5.912, 7.703], [-2.054, 2.043, 7.681], [-9.828, -2.009, 7.736], [-9.827, 1.858, 7.828], [-5.8, 3.977, 8.957], [-2.061, 0.048, 8.956], [-1.928, 3.989, 9.085], [-5.934, 0.059, 9.086], [-9.827, 3.843, 9.187], [-9.827, -0.14, 9.206], [-7.75, 4.54, 10.214], [-0.112, 0.61, 10.217], [-3.92, 4.016, 10.416], [-3.941, 0.084, 10.415], [-7.803, -0.71, 10.428], [-0.061, 3.223, 10.429], [-3.03, 2.121, 11.848], [-4.832, 6.052, 11.846], [-6.837, 2.877, 11.903], [-1.026, 6.808, 11.904], [-9.828, 2.582, 11.981], [-9.827, -2.832, 12.528], [-8.34, 0.337, 12.756], [-11.319, 0.337, 12.761], [-0.573, 1.406, 12.984], [-7.293, 5.335, 12.983], [-2.673, 4.886, 13.191], [-5.186, 0.96, 13.192], [-7.55, 2.356, 14.26], [-0.308, 6.29, 14.262], [-9.83, -1.259, 14.279], [-2.888, 2.384, 14.315], [-4.978, -1.545, 14.311], [-9.825, 3.751, 14.947], [-2.693, -0.259, 15.082], [-5.172, 3.672, 15.082], [-0.43, 3.695, 15.25], [-7.434, -0.239, 15.242], [-0.392, 1.09, 16.058], [-7.472, 5.018, 16.057], [-2.757, 4.998, 16.084], [-5.11, 1.068, 16.091], [-9.829, 1.128, 16.169], [-7.503, 2.42, 17.021], [-5.083, -1.541, 17.068], [-0.357, 6.365, 17.023], [-9.827, -1.538, 17.011], [-2.78, 2.387, 17.072], [-5.118, 3.706, 17.968], [-2.739, -0.219, 17.97], [-9.827, 3.744, 17.975], [-7.459, -0.213, 18.008], [-0.405, 3.724, 18.016], [-9.838, 1.109, 18.911], [-7.476, 5.028, 18.924], [-2.732, 5.036, 18.911], [-0.388, 1.117, 18.935], [-5.118, 1.101, 18.94], [-7.46, 2.42, 19.883], [-5.106, -1.511, 19.879], [-0.398, 6.359, 19.898], [-9.836, -1.506, 19.9], [-2.75, 2.432, 19.918], [-0.377, 3.751, 20.856], [-9.823, 3.735, 20.793], [-5.098, 3.722, 20.804], [-2.743, -0.181, 20.818], [-7.513, -0.198, 20.796]]}}, {"contact_face": "(110)", "contact_strains_percent": [4.0, -1.9], "area_angstrom2": 92.7, "formula": "As31Ga54Os31P30Zr37", "electron_barrier_eV": 0.82, "hole_barrier_eV": 0.98, "interface_energy_J_per_m2": 0.77, "rough_electron_barriers_at_the_semiconductors_upper_and_lower_faces_from_the_field_in_its_middle_eV": [0.91, 0.74], "k_mesh": [4, 2, 1], "largest_force_eV_per_angstrom": 0.062, "relaxation_settled": true, "thickest_mixed_layer_angstrom": 2.1, "contact_atoms": 68, "contact_atoms_over_3.6_angstrom_from_the_semiconductors": 33, "structure_from_the_learned_potential": {"lattice_angstrom": [[0.0, 7.861, 0.0], [-11.791, 0.0, 0.0], [-1.364, 3.306, 39.649]], "species": ["Zr", "Os", "Zr", "Os", "Zr", "Zr", "Os", "Os", "Os", "Os", "Zr", "Zr", "P", "P", "P", "P", "P", "Zr", "Zr", "Os", "Os", "Zr", "Zr", "Zr", "P", "Zr", "Ga", "Ga", "Ga", "Ga", "Ga", "Ga", "As", "As", "As", "As", "As", "As", "Ga", "Ga", "Ga", "Ga", "Ga", "Ga", "P", "P", "P", "P", "P", "P", "Ga", "Ga", "Ga", "Ga", "Ga", "Ga", "As", "As", "As", "As", "As", "As", "Ga", "Ga", "Ga", "Ga", "Ga", "Ga", "P", "P", "P", "P", "P", "P", "Ga", "Ga", "Ga", "Ga", "Ga", "Ga", "As", "As", "As", "As", "As", "As", "Ga", "Ga", "Ga", "Ga", "Ga", "Ga", "P", "P", "P", "P", "P", "P", "Ga", "Ga", "Ga", "Ga", "Ga", "Ga", "As", "As", "As", "As", "As", "As", "Ga", "Ga", "Ga", "Ga", "Ga", "Ga", "P", "P", "P", "P", "P", "P", "Ga", "Ga", "Ga", "Ga", "Ga", "Ga", "As", "As", "As", "As", "As", "Zr", "As", "Zr", "Zr", "Zr", "Zr", "Os", "Os", "Zr", "As", "Os", "Zr", "Os", "Os", "Os", "Os", "Zr", "Zr", "Os", "Os", "Os", "Os", "Zr", "Zr", "Zr", "Zr", "Zr", "Zr", "Zr", "Zr", "Zr", "Zr", "Os", "Os", "Os", "Os", "Os", "Os", "Zr", "Zr", "Zr", "Zr", "Zr", "Zr", "Os", "Os", "Os", "Os", "Os", "Os"], "cartesian_positions_angstrom": [[-9.843, 2.412, -16.417], [-1.159, 2.578, -16.477], [-4.091, 2.636, -16.371], [-6.959, 2.466, -16.468], [-2.173, 5.25, -16.338], [-8.084, 4.971, -16.3], [-3.238, -0.014, -16.366], [-11.075, 5.13, -16.34], [-5.213, 5.146, -16.396], [-8.929, 7.615, -16.299], [-6.073, 7.738, -16.151], [-0.172, 7.765, -16.111], [-11.523, 2.202, -14.62], [-9.995, 6.139, -14.526], [-2.355, 3.463, -14.422], [-5.963, 3.817, -14.486], [-2.261, 7.516, -14.273], [-7.724, 1.876, -13.986], [-4.236, 5.805, -13.843], [-10.117, 3.86, -13.782], [-10.188, 0.448, -13.733], [-4.24, 1.726, -13.499], [-7.547, 5.856, -13.522], [-0.71, 5.476, -13.453], [-5.983, 7.797, -13.309], [-1.137, 1.856, -12.71], [-2.894, 4.028, -11.926], [-8.579, 3.81, -11.804], [-8.609, 0.088, -11.8], [-2.725, 7.726, -11.718], [-11.39, 7.736, -11.626], [-11.221, 3.806, -11.536], [-3.912, 2.023, -10.641], [-3.914, 5.889, -10.589], [-7.897, 5.881, -10.555], [-7.863, 1.959, -10.413], [0.02, 5.794, -10.273], [-11.77, 1.862, -10.139], [-5.889, 5.959, -9.076], [-5.836, 2.032, -9.033], [-2.044, 5.856, -8.956], [-9.756, 5.869, -8.918], [-2.084, 1.956, -8.942], [-9.714, 1.939, -8.829], [-5.889, 0.041, -7.692], [-5.894, 3.99, -7.685], [-2.007, 7.835, -7.635], [-2.005, 3.913, -7.612], [-9.791, 7.819, -7.57], [-9.797, 3.927, -7.572], [-7.826, 7.86, -6.259], [-7.83, 3.937, -6.259], [-3.952, 7.857, -6.272], [-3.957, 3.94, -6.266], [-0.016, -0.004, -6.271], [-0.012, 3.93, -6.264], [-7.861, 1.965, -4.842], [-7.861, 5.896, -4.842], [-3.93, 1.965, -4.842], [-3.93, 5.896, -4.842], [-11.791, 1.965, -4.842], [-11.791, 5.896, -4.842], [-9.826, 1.965, -3.402], [-9.826, 5.896, -3.402], [-5.896, 1.965, -3.402], [-5.896, 5.896, -3.402], [-1.965, 1.965, -3.402], [-1.965, 5.896, -3.402], [-9.826, 7.862, -2.06], [-9.826, 3.931, -2.06], [-5.896, 7.862, -2.06], [-5.896, 3.931, -2.06], [-1.965, 7.862, -2.06], [-1.965, 3.931, -2.06], [-7.861, 7.862, -0.719], [-7.861, 3.931, -0.719], [-3.93, 7.862, -0.719], [-3.93, 3.931, -0.719], [0.0, 0.0, -0.719], [0.0, 3.931, -0.719], [-7.861, 1.965, 0.719], [-7.861, 5.896, 0.719], [-3.93, 1.965, 0.719], [-3.93, 5.896, 0.719], [-11.791, 1.965, 0.719], [-11.791, 5.896, 0.719], [-9.826, 1.965, 2.159], [-9.826, 5.896, 2.159], [-5.896, 1.965, 2.159], [-5.896, 5.896, 2.159], [-1.965, 1.965, 2.159], [-1.965, 5.896, 2.159], [-9.826, 7.862, 3.501], [-9.826, 3.931, 3.501], [-5.896, 7.862, 3.501], [-5.896, 3.931, 3.501], [-1.965, 7.862, 3.501], [-1.965, 3.931, 3.501], [-7.861, 7.862, 4.842], [-7.861, 3.931, 4.842], [-3.93, 7.862, 4.842], [-3.93, 3.931, 4.842], [0.0, 0.0, 4.842], [0.0, 3.931, 4.842], [-7.882, 1.961, 6.323], [-7.858, 5.898, 6.316], [-3.966, 1.952, 6.248], [-3.922, 5.908, 6.274], [-11.767, 1.96, 6.282], [-11.777, 5.9, 6.287], [-1.989, 1.92, 7.615], [-1.957, 5.961, 7.698], [-5.864, 5.989, 7.718], [-5.892, 1.952, 7.726], [-9.836, 5.857, 7.754], [-9.843, 1.903, 7.793], [-2.039, 3.898, 8.896], [-5.785, 3.985, 8.996], [-2.012, 0.062, 9.068], [-9.869, 7.772, 9.135], [-9.877, 3.885, 9.16], [-5.849, 0.049, 9.16], [-7.665, 3.921, 10.31], [-0.314, 3.678, 10.396], [-3.858, 4.167, 10.381], [-7.87, 7.809, 10.437], [-0.1, 7.723, 10.446], [-3.878, 0.272, 10.566], [-7.762, 1.958, 11.778], [-0.514, 5.645, 11.828], [-7.653, 5.833, 11.938], [-3.81, 6.093, 11.938], [-3.566, 2.436, 12.017], [-9.852, 3.931, 12.088], [-11.54, 1.649, 12.102], [-3.212, 0.467, 13.882], [-9.454, 0.59, 13.877], [-1.452, 3.149, 13.894], [-5.574, 5.676, 13.88], [-2.379, 5.755, 14.011], [-8.573, 5.64, 14.213], [-7.42, 3.022, 14.224], [-5.886, 0.535, 14.185], [-4.561, 3.124, 14.225], [-11.317, 5.812, 14.254], [-0.429, 0.599, 14.292], [-10.412, 3.139, 14.442], [-4.468, 7.115, 16.272], [-2.508, 1.863, 16.349], [-3.484, 4.486, 16.291], [-7.448, 7.17, 16.27], [-6.462, 4.5, 16.4], [-8.469, 1.866, 16.464], [-0.586, 4.49, 16.451], [-10.349, 7.117, 16.455], [-1.556, 7.096, 16.431], [-11.404, 1.853, 16.501], [-5.404, 1.894, 16.481], [-9.394, 4.478, 16.54], [-1.568, 3.201, 18.737], [-7.409, 3.192, 18.743], [-3.502, 0.573, 18.71], [-11.377, 5.803, 18.745], [-9.397, 0.561, 18.717], [-5.455, 5.817, 18.636], [-2.549, 5.815, 18.709], [-8.389, 5.825, 18.705], [-4.47, 3.199, 18.707], [-0.57, 0.565, 18.741], [-10.407, 3.18, 18.774], [-6.445, 0.563, 18.679], [-11.387, 1.877, 21.057], [-5.496, 1.93, 21.011], [-1.559, 7.12, 21.008], [-9.355, 4.428, 21.006], [-7.427, 7.126, 20.911], [-3.504, 4.515, 21.027], [-0.565, 4.476, 21.061], [-6.444, 4.518, 21.0], [-2.531, 1.906, 21.054], [-10.365, 7.104, 21.013], [-8.409, 1.859, 21.036], [-4.51, 7.167, 21.006]]}, "structure_relaxed_in_r2scan": {"lattice_angstrom": [[0.0, 7.861, 0.0], [-11.791, 0.0, 0.0], [-1.357, 3.326, 39.675]], "species": ["Zr", "Os", "Zr", "Os", "Zr", "Zr", "Os", "Os", "Os", "Os", "Zr", "Zr", "P", "P", "P", "P", "P", "Zr", "Zr", "Os", "Os", "Zr", "Zr", "Zr", "P", "Zr", "Ga", "Ga", "Ga", "Ga", "Ga", "Ga", "As", "As", "As", "As", "As", "As", "Ga", "Ga", "Ga", "Ga", "Ga", "Ga", "P", "P", "P", "P", "P", "P", "Ga", "Ga", "Ga", "Ga", "Ga", "Ga", "As", "As", "As", "As", "As", "As", "Ga", "Ga", "Ga", "Ga", "Ga", "Ga", "P", "P", "P", "P", "P", "P", "Ga", "Ga", "Ga", "Ga", "Ga", "Ga", "As", "As", "As", "As", "As", "As", "Ga", "Ga", "Ga", "Ga", "Ga", "Ga", "P", "P", "P", "P", "P", "P", "Ga", "Ga", "Ga", "Ga", "Ga", "Ga", "As", "As", "As", "As", "As", "As", "Ga", "Ga", "Ga", "Ga", "Ga", "Ga", "P", "P", "P", "P", "P", "P", "Ga", "Ga", "Ga", "Ga", "Ga", "Ga", "As", "As", "As", "As", "As", "Zr", "As", "Zr", "Zr", "Zr", "Zr", "Os", "Os", "Zr", "As", "Os", "Zr", "Os", "Os", "Os", "Os", "Zr", "Zr", "Os", "Os", "Os", "Os", "Zr", "Zr", "Zr", "Zr", "Zr", "Zr", "Zr", "Zr", "Zr", "Zr", "Os", "Os", "Os", "Os", "Os", "Os", "Zr", "Zr", "Zr", "Zr", "Zr", "Zr", "Os", "Os", "Os", "Os", "Os", "Os"], "cartesian_positions_angstrom": [[-9.833, 2.398, -16.42], [-1.189, 2.581, -16.505], [-4.138, 2.59, -16.344], [-6.995, 2.426, -16.517], [-2.199, 5.221, -16.392], [-8.061, 4.93, -16.271], [-3.256, -0.023, -16.399], [-11.144, 5.132, -16.347], [-5.215, 5.113, -16.405], [-8.909, 7.61, -16.299], [-6.067, 7.712, -16.176], [-0.189, 7.766, -16.118], [-11.531, 2.228, -14.638], [-10.014, 6.144, -14.558], [-2.414, 3.448, -14.43], [-5.955, 3.852, -14.379], [-2.302, 7.539, -14.303], [-7.675, 1.839, -14.039], [-4.232, 5.779, -13.838], [-10.143, 3.907, -13.854], [-10.214, 0.447, -13.78], [-4.29, 1.845, -13.366], [-7.549, 5.902, -13.571], [-0.746, 5.504, -13.483], [-5.94, 7.812, -13.315], [-1.119, 1.83, -12.748], [-2.812, 4.06, -11.904], [-8.558, 3.82, -11.896], [-8.612, 0.088, -11.83], [-2.692, 7.682, -11.742], [-11.398, 7.702, -11.648], [-11.241, 3.828, -11.576], [-3.877, 1.989, -10.62], [-3.907, 5.885, -10.588], [-7.892, 5.887, -10.569], [-7.857, 1.972, -10.472], [0.043, 5.786, -10.245], [-11.758, 1.862, -10.178], [-5.889, 5.967, -9.085], [-5.836, 2.03, -9.06], [-2.038, 5.866, -8.956], [-9.73, 5.864, -8.919], [-2.041, 1.96, -8.946], [-9.707, 1.936, -8.873], [-5.896, 0.047, -7.691], [-5.894, 3.989, -7.693], [-2.002, 7.842, -7.619], [-2.002, 3.918, -7.606], [-9.784, 7.826, -7.574], [-9.785, 3.914, -7.578], [-7.82, 7.862, -6.271], [-7.818, 3.933, -6.274], [-3.958, 7.857, -6.286], [-3.964, 3.938, -6.281], [-0.01, -0.004, -6.286], [-0.006, 3.929, -6.283], [-7.861, 1.965, -4.842], [-7.861, 5.896, -4.842], [-3.93, 1.965, -4.842], [-3.93, 5.896, -4.842], [-11.791, 1.965, -4.842], [-11.791, 5.896, -4.842], [-9.826, 1.965, -3.402], [-9.826, 5.896, -3.402], [-5.896, 1.965, -3.402], [-5.896, 5.896, -3.402], [-1.965, 1.965, -3.402], [-1.965, 5.896, -3.402], [-9.826, 7.862, -2.06], [-9.826, 3.931, -2.06], [-5.896, 7.862, -2.06], [-5.896, 3.931, -2.06], [-1.965, 7.862, -2.06], [-1.965, 3.931, -2.06], [-7.861, 7.862, -0.719], [-7.861, 3.931, -0.719], [-3.93, 7.862, -0.719], [-3.93, 3.931, -0.719], [0.0, 0.0, -0.719], [0.0, 3.931, -0.719], [-7.861, 1.965, 0.719], [-7.861, 5.896, 0.719], [-3.93, 1.965, 0.719], [-3.93, 5.896, 0.719], [-11.791, 1.965, 0.719], [-11.791, 5.896, 0.719], [-9.826, 1.965, 2.159], [-9.826, 5.896, 2.159], [-5.896, 1.965, 2.159], [-5.896, 5.896, 2.159], [-1.965, 1.965, 2.159], [-1.965, 5.896, 2.159], [-9.826, 7.862, 3.501], [-9.826, 3.931, 3.501], [-5.896, 7.862, 3.501], [-5.896, 3.931, 3.501], [-1.965, 7.862, 3.501], [-1.965, 3.931, 3.501], [-7.861, 7.862, 4.842], [-7.861, 3.931, 4.842], [-3.93, 7.862, 4.842], [-3.93, 3.931, 4.842], [0.0, 0.0, 4.842], [0.0, 3.931, 4.842], [-7.877, 1.962, 6.315], [-7.853, 5.897, 6.308], [-3.966, 1.955, 6.244], [-3.921, 5.908, 6.267], [-11.769, 1.962, 6.276], [-11.781, 5.902, 6.282], [-1.991, 1.937, 7.625], [-1.962, 5.964, 7.712], [-5.857, 5.994, 7.735], [-5.888, 1.963, 7.74], [-9.834, 5.843, 7.752], [-9.842, 1.895, 7.791], [-2.039, 3.909, 8.91], [-5.776, 3.99, 9.006], [-2.027, 0.074, 9.065], [-9.869, 7.763, 9.12], [-9.863, 3.876, 9.14], [-5.86, 0.06, 9.161], [-7.674, 3.933, 10.306], [-0.272, 3.674, 10.37], [-3.856, 4.176, 10.415], [-7.887, 7.815, 10.452], [-0.107, 7.716, 10.438], [-3.89, 0.284, 10.586], [-7.729, 1.966, 11.784], [-0.502, 5.623, 11.837], [-7.617, 5.846, 11.945], [-3.813, 6.122, 11.937], [-3.513, 2.422, 12.034], [-9.85, 3.975, 12.109], [-11.462, 1.596, 12.12], [-3.195, 0.465, 13.921], [-9.441, 0.586, 13.903], [-1.443, 3.145, 13.89], [-5.58, 5.674, 13.888], [-2.355, 5.77, 14.019], [-8.579, 5.654, 14.216], [-7.431, 3.031, 14.219], [-5.873, 0.548, 14.17], [-4.638, 3.132, 14.234], [-11.303, 5.85, 14.256], [-0.416, 0.611, 14.295], [-10.457, 3.152, 14.421], [-4.451, 7.123, 16.296], [-2.493, 1.845, 16.349], [-3.486, 4.479, 16.263], [-7.457, 7.162, 16.279], [-6.466, 4.507, 16.421], [-8.46, 1.855, 16.47], [-0.594, 4.481, 16.455], [-10.36, 7.119, 16.479], [-1.547, 7.082, 16.437], [-11.396, 1.854, 16.51], [-5.413, 1.9, 16.486], [-9.395, 4.477, 16.533], [-1.567, 3.191, 18.735], [-7.415, 3.19, 18.742], [-3.499, 0.566, 18.712], [-11.371, 5.791, 18.744], [-9.397, 0.566, 18.738], [-5.458, 5.811, 18.63], [-2.545, 5.806, 18.7], [-8.396, 5.826, 18.713], [-4.459, 3.194, 18.711], [-0.567, 0.561, 18.753], [-10.407, 3.168, 18.787], [-6.45, 0.566, 18.698], [-11.382, 1.863, 21.106], [-5.498, 1.92, 21.01], [-1.544, 7.113, 21.009], [-9.361, 4.429, 21.007], [-7.422, 7.12, 20.938], [-3.516, 4.522, 21.032], [-0.572, 4.472, 21.065], [-6.434, 4.51, 21.0], [-2.535, 1.904, 21.039], [-10.369, 7.108, 21.011], [-8.413, 1.854, 21.055], [-4.518, 7.159, 20.998]]}}, {"contact_face": "(110)", "contact_strains_percent": [4.0, -1.9], "area_angstrom2": 92.7, "formula": "As30Ga55Os32P31Zr37", "electron_barrier_eV": 0.94, "hole_barrier_eV": 0.87, "interface_energy_J_per_m2": 0.89, "rough_electron_barriers_at_the_semiconductors_upper_and_lower_faces_from_the_field_in_its_middle_eV": [1.1, 0.77], "k_mesh": [6, 2, 1], "largest_force_eV_per_angstrom": 0.103, "relaxation_settled": true, "thickest_mixed_layer_angstrom": 2.5, "contact_atoms": 69, "contact_atoms_over_3.6_angstrom_from_the_semiconductors": 37, "structure_from_the_learned_potential": {"lattice_angstrom": [[3.93, 3.931, 0.0], [-11.791, 11.792, 0.0], [-3.869, 2.211, 40.252]], "species": ["Zr", "Zr", "Zr", "Zr", "Zr", "Zr", "Os", "Os", "Os", "Os", "Os", "Os", "P", "Os", "Ga", "Os", "Zr", "Os", "Zr", "Zr", "Zr", "Zr", "Zr", "Os", "P", "P", "P", "P", "P", "Zr", "Ga", "Ga", "Ga", "Ga", "Ga", "Ga", "As", "As", "As", "As", "As", "As", "Ga", "Ga", "Ga", "Ga", "Ga", "Ga", "P", "P", "P", "P", "P", "P", "Ga", "Ga", "Ga", "Ga", "Ga", "Ga", "As", "As", "As", "As", "As", "As", "Ga", "Ga", "Ga", "Ga", "Ga", "Ga", "P", "P", "P", "P", "P", "P", "Ga", "Ga", "Ga", "Ga", "Ga", "Ga", "As", "As", "As", "As", "As", "As", "Ga", "Ga", "Ga", "Ga", "Ga", "Ga", "P", "P", "P", "P", "P", "P", "Ga", "Ga", "Ga", "Ga", "Ga", "Ga", "As", "As", "As", "As", "As", "As", "Ga", "Ga", "Ga", "Ga", "Ga", "Ga", "P", "P", "P", "P", "P", "P", "Ga", "Ga", "Ga", "Ga", "Ga", "Ga", "As", "As", "As", "As", "As", "As", "Zr", "Zr", "Zr", "Zr", "Zr", "Os", "Os", "Zr", "Os", "Os", "P", "Os", "Os", "Os", "Os", "Os", "Os", "Zr", "Zr", "Zr", "Zr", "Zr", "Zr", "Zr", "Os", "Zr", "Os", "Zr", "Os", "Zr", "Os", "Zr", "Os", "Zr", "Os", "Zr", "Os", "Zr", "Os", "Zr", "Os", "Zr", "Os", "Zr", "Os", "Zr", "Os"], "cartesian_positions_angstrom": [[-1.548, 4.07, -17.272], [-4.219, 9.286, -17.159], [-6.863, 14.624, -17.194], [-7.484, 9.928, -17.123], [1.76, 3.446, -17.196], [-0.896, 8.615, -17.126], [-8.795, 12.655, -17.158], [0.43, 6.032, -17.17], [-0.238, 1.493, -17.18], [-5.544, 11.927, -17.05], [-2.851, 6.669, -17.053], [-6.129, 7.296, -17.005], [-9.475, 9.941, -15.128], [0.016, 3.75, -15.096], [-2.874, 9.13, -14.901], [-3.01, 4.265, -14.904], [-7.386, 11.824, -14.798], [-5.602, 9.59, -14.792], [2.112, 5.588, -14.835], [-10.349, 12.89, -14.803], [-1.127, 6.353, -14.749], [-7.858, 7.873, -14.702], [-4.382, 6.714, -14.691], [-7.899, 14.582, -14.485], [1.753, 3.324, -13.484], [-1.414, 3.808, -13.276], [-2.342, 7.879, -13.01], [-5.861, 8.033, -13.006], [-5.799, 11.063, -12.895], [-5.978, 13.702, -12.601], [-3.92, 4.128, -12.396], [-11.508, 11.968, -12.121], [-8.402, 12.063, -12.094], [-7.79, 7.839, -11.648], [0.285, 3.98, -11.632], [-4.069, 7.872, -11.498], [0.108, 6.127, -10.589], [-7.863, 13.889, -10.484], [-7.951, 9.969, -10.43], [-3.932, 5.743, -10.443], [-0.0, 1.928, -10.416], [-3.914, 9.861, -10.194], [-1.876, 5.885, -9.096], [-1.987, 2.013, -8.993], [1.943, 1.962, -8.966], [-5.928, 13.733, -8.928], [-5.957, 9.858, -8.912], [-5.823, 5.823, -8.88], [1.958, 3.952, -7.66], [-1.918, 3.962, -7.661], [-9.834, 11.792, -7.628], [-5.894, 7.85, -7.624], [-1.943, 7.783, -7.618], [-5.945, 11.799, -7.58], [-7.863, 7.856, -6.267], [-7.896, 11.795, -6.246], [-3.895, 3.928, -6.284], [-3.916, 7.861, -6.269], [-0.018, 0.011, -6.279], [0.01, 3.932, -6.275], [-7.861, 9.827, -4.842], [-7.861, 13.758, -4.842], [-3.93, 5.896, -4.842], [-3.93, 9.827, -4.842], [0.0, 1.965, -4.842], [0.0, 5.896, -4.842], [-5.896, 13.758, -3.402], [-9.826, 13.758, -3.402], [-1.965, 9.827, -3.402], [-5.896, 9.827, -3.402], [1.965, 5.896, -3.402], [-1.965, 5.896, -3.402], [-5.896, 11.792, -2.06], [-9.826, 11.792, -2.06], [-1.965, 7.862, -2.06], [-5.896, 7.862, -2.06], [1.965, 3.931, -2.06], [-1.965, 3.931, -2.06], [-7.861, 7.862, -0.719], [-7.861, 11.792, -0.719], [-3.93, 3.931, -0.719], [-3.93, 7.862, -0.719], [0.0, 0.0, -0.719], [0.0, 3.931, -0.719], [-7.861, 9.827, 0.719], [-7.861, 13.758, 0.719], [-3.93, 5.896, 0.719], [-3.93, 9.827, 0.719], [0.0, 1.965, 0.719], [0.0, 5.896, 0.719], [-5.896, 13.758, 2.159], [-9.826, 13.758, 2.159], [-1.965, 9.827, 2.159], [-5.896, 9.827, 2.159], [1.965, 5.896, 2.159], [-1.965, 5.896, 2.159], [-5.896, 11.792, 3.501], [-9.826, 11.792, 3.501], [-1.965, 7.862, 3.501], [-5.896, 7.862, 3.501], [1.965, 3.931, 3.501], [-1.965, 3.931, 3.501], [-7.861, 7.862, 4.842], [-7.861, 11.792, 4.842], [-3.93, 3.931, 4.842], [-3.93, 7.862, 4.842], [0.0, 0.0, 4.842], [0.0, 3.931, 4.842], [-7.902, 9.826, 6.298], [-7.859, 13.762, 6.303], [-3.944, 5.89, 6.26], [-3.969, 9.838, 6.271], [0.052, 1.967, 6.294], [0.033, 5.884, 6.272], [-1.96, 5.856, 7.659], [-5.926, 5.915, 7.679], [-1.913, 1.97, 7.699], [-5.938, 9.822, 7.711], [-5.924, 13.75, 7.771], [2.003, 1.999, 7.778], [-2.002, 7.836, 8.921], [-1.938, 3.905, 9.041], [-5.909, 7.875, 9.052], [-5.964, 11.757, 9.117], [-9.816, 11.807, 9.142], [2.04, 3.994, 9.131], [-0.07, 7.866, 10.248], [-3.949, 11.618, 10.368], [-3.886, 7.773, 10.35], [0.022, 4.133, 10.389], [0.062, 0.132, 10.539], [-7.895, 11.72, 10.539], [-3.98, 5.792, 11.713], [-3.764, 9.7, 11.799], [-0.217, 6.057, 11.828], [-7.82, 13.797, 11.996], [-8.161, 9.543, 12.036], [0.368, 2.319, 12.054], [-2.158, 5.245, 13.658], [-5.724, 6.552, 13.687], [-8.158, 11.595, 13.84], [-11.391, 12.108, 13.862], [-5.015, 10.883, 13.826], [-6.179, 13.505, 13.869], [-9.435, 14.135, 13.881], [1.156, 5.027, 13.859], [-7.014, 8.974, 14.117], [-0.734, 2.943, 14.145], [-3.402, 7.517, 14.254], [-9.738, 11.849, 16.187], [-0.515, 5.268, 16.155], [-3.172, 10.647, 16.158], [-3.741, 5.953, 16.142], [-6.476, 11.257, 16.208], [2.738, 4.59, 16.221], [-5.053, 8.631, 16.106], [-1.724, 7.956, 16.086], [-2.519, 3.318, 16.198], [-7.773, 13.813, 16.269], [0.755, 2.655, 16.28], [-8.416, 9.266, 16.275], [1.102, 4.972, 18.514], [-0.872, 3.001, 18.515], [-11.35, 12.163, 18.552], [-9.381, 14.121, 18.564], [-2.153, 5.662, 18.449], [-0.196, 7.619, 18.46], [-4.769, 10.883, 18.497], [-6.725, 8.932, 18.502], [-5.415, 6.33, 18.427], [-3.437, 8.287, 18.429], [-8.058, 11.524, 18.552], [-6.112, 13.506, 18.565], [0.776, 2.68, 20.826], [2.739, 4.647, 20.838], [-7.734, 13.807, 20.855], [-9.716, 11.847, 20.872], [-2.486, 3.371, 20.762], [-0.523, 5.332, 20.769], [-5.095, 8.601, 20.774], [-3.139, 10.568, 20.775], [-1.825, 7.95, 20.727], [-3.77, 5.979, 20.744], [-8.385, 9.216, 20.838], [-6.414, 11.188, 20.839]]}, "structure_relaxed_in_r2scan": {"lattice_angstrom": [[3.93, 3.931, 0.0], [-11.791, 11.792, 0.0], [-3.859, 2.22, 40.275]], "species": ["Zr", "Zr", "Zr", "Zr", "Zr", "Zr", "Os", "Os", "Os", "Os", "Os", "Os", "P", "Os", "Ga", "Os", "Zr", "Os", "Zr", "Zr", "Zr", "Zr", "Zr", "Os", "P", "P", "P", "P", "P", "Zr", "Ga", "Ga", "Ga", "Ga", "Ga", "Ga", "As", "As", "As", "As", "As", "As", "Ga", "Ga", "Ga", "Ga", "Ga", "Ga", "P", "P", "P", "P", "P", "P", "Ga", "Ga", "Ga", "Ga", "Ga", "Ga", "As", "As", "As", "As", "As", "As", "Ga", "Ga", "Ga", "Ga", "Ga", "Ga", "P", "P", "P", "P", "P", "P", "Ga", "Ga", "Ga", "Ga", "Ga", "Ga", "As", "As", "As", "As", "As", "As", "Ga", "Ga", "Ga", "Ga", "Ga", "Ga", "P", "P", "P", "P", "P", "P", "Ga", "Ga", "Ga", "Ga", "Ga", "Ga", "As", "As", "As", "As", "As", "As", "Ga", "Ga", "Ga", "Ga", "Ga", "Ga", "P", "P", "P", "P", "P", "P", "Ga", "Ga", "Ga", "Ga", "Ga", "Ga", "As", "As", "As", "As", "As", "As", "Zr", "Zr", "Zr", "Zr", "Zr", "Os", "Os", "Zr", "Os", "Os", "P", "Os", "Os", "Os", "Os", "Os", "Os", "Zr", "Zr", "Zr", "Zr", "Zr", "Zr", "Zr", "Os", "Zr", "Os", "Zr", "Os", "Zr", "Os", "Zr", "Os", "Zr", "Os", "Zr", "Os", "Zr", "Os", "Zr", "Os", "Zr", "Os", "Zr", "Os", "Zr", "Os"], "cartesian_positions_angstrom": [[-1.568, 4.046, -17.263], [-4.215, 9.273, -17.126], [-6.896, 14.619, -17.144], [-7.5, 9.948, -17.102], [1.726, 3.434, -17.194], [-0.892, 8.613, -17.121], [-8.813, 12.635, -17.146], [0.415, 6.014, -17.177], [-0.264, 1.478, -17.181], [-5.555, 11.945, -17.065], [-2.838, 6.667, -17.077], [-6.13, 7.302, -17.016], [-9.445, 9.979, -15.058], [0.05, 3.736, -15.046], [-2.844, 9.188, -14.812], [-3.04, 4.282, -14.91], [-7.382, 11.828, -14.798], [-5.568, 9.627, -14.761], [2.143, 5.567, -14.827], [-10.327, 12.899, -14.766], [-1.115, 6.303, -14.776], [-7.844, 7.897, -14.696], [-4.338, 6.771, -14.704], [-7.911, 14.635, -14.387], [1.754, 3.34, -13.434], [-1.469, 3.753, -13.246], [-2.303, 7.858, -12.999], [-5.85, 8.002, -13.005], [-5.806, 11.067, -12.855], [-5.962, 13.67, -12.556], [-3.909, 4.142, -12.39], [-11.411, 12.01, -12.069], [-8.632, 12.348, -12.245], [-7.769, 7.861, -11.628], [0.291, 3.975, -11.618], [-4.05, 7.858, -11.509], [0.088, 6.117, -10.56], [-7.886, 13.926, -10.462], [-7.927, 10.03, -10.474], [-3.936, 5.746, -10.42], [-0.008, 1.933, -10.376], [-3.906, 9.857, -10.204], [-1.885, 5.878, -9.071], [-2.0, 2.001, -8.974], [1.942, 1.974, -8.942], [-5.902, 13.716, -8.977], [-5.963, 9.848, -8.936], [-5.832, 5.821, -8.873], [1.951, 3.953, -7.631], [-1.926, 3.954, -7.643], [-9.827, 11.778, -7.64], [-5.892, 7.851, -7.621], [-1.947, 7.784, -7.605], [-5.936, 11.794, -7.596], [-7.867, 7.855, -6.28], [-7.89, 11.793, -6.264], [-3.9, 3.927, -6.286], [-3.922, 7.86, -6.275], [-0.005, 0.007, -6.29], [0.005, 3.932, -6.271], [-7.861, 9.827, -4.842], [-7.861, 13.758, -4.842], [-3.93, 5.896, -4.842], [-3.93, 9.827, -4.842], [0.0, 1.965, -4.842], [0.0, 5.896, -4.842], [-5.896, 13.758, -3.402], [-9.826, 13.758, -3.402], [-1.965, 9.827, -3.402], [-5.896, 9.827, -3.402], [1.965, 5.896, -3.402], [-1.965, 5.896, -3.402], [-5.896, 11.792, -2.06], [-9.826, 11.792, -2.06], [-1.965, 7.862, -2.06], [-5.896, 7.862, -2.06], [1.965, 3.931, -2.06], [-1.965, 3.931, -2.06], [-7.861, 7.862, -0.719], [-7.861, 11.792, -0.719], [-3.93, 3.931, -0.719], [-3.93, 7.862, -0.719], [0.0, 0.0, -0.719], [0.0, 3.931, -0.719], [-7.861, 9.827, 0.719], [-7.861, 13.758, 0.719], [-3.93, 5.896, 0.719], [-3.93, 9.827, 0.719], [0.0, 1.965, 0.719], [0.0, 5.896, 0.719], [-5.896, 13.758, 2.159], [-9.826, 13.758, 2.159], [-1.965, 9.827, 2.159], [-5.896, 9.827, 2.159], [1.965, 5.896, 2.159], [-1.965, 5.896, 2.159], [-5.896, 11.792, 3.501], [-9.826, 11.792, 3.501], [-1.965, 7.862, 3.501], [-5.896, 7.862, 3.501], [1.965, 3.931, 3.501], [-1.965, 3.931, 3.501], [-7.861, 7.862, 4.842], [-7.861, 11.792, 4.842], [-3.93, 3.931, 4.842], [-3.93, 7.862, 4.842], [0.0, 0.0, 4.842], [0.0, 3.931, 4.842], [-7.9, 9.826, 6.291], [-7.858, 13.761, 6.294], [-3.942, 5.891, 6.257], [-3.956, 9.839, 6.264], [0.056, 1.968, 6.286], [0.028, 5.885, 6.267], [-1.962, 5.863, 7.667], [-5.917, 5.912, 7.689], [-1.915, 1.971, 7.687], [-5.927, 9.821, 7.699], [-5.927, 13.747, 7.771], [2.008, 2.002, 7.778], [-2.002, 7.84, 8.933], [-1.954, 3.902, 9.021], [-5.886, 7.884, 9.036], [-5.954, 11.751, 9.103], [-9.816, 11.806, 9.124], [2.037, 3.999, 9.118], [-0.068, 7.873, 10.264], [-3.928, 11.617, 10.326], [-3.888, 7.793, 10.373], [0.007, 4.141, 10.356], [0.066, 0.165, 10.534], [-7.897, 11.682, 10.526], [-3.962, 5.805, 11.719], [-3.747, 9.737, 11.786], [-0.204, 6.04, 11.808], [-7.814, 13.791, 11.965], [-8.164, 9.525, 12.029], [0.383, 2.336, 12.044], [-2.141, 5.278, 13.674], [-5.742, 6.546, 13.696], [-8.159, 11.584, 13.842], [-11.398, 12.106, 13.854], [-4.988, 10.896, 13.834], [-6.212, 13.528, 13.859], [-9.405, 14.096, 13.86], [1.145, 5.02, 13.846], [-6.995, 8.96, 14.092], [-0.747, 2.97, 14.118], [-3.426, 7.511, 14.291], [-9.738, 11.852, 16.206], [-0.51, 5.265, 16.161], [-3.186, 10.631, 16.172], [-3.747, 5.913, 16.17], [-6.49, 11.257, 16.224], [2.749, 4.594, 16.226], [-5.079, 8.632, 16.121], [-1.714, 7.922, 16.115], [-2.519, 3.319, 16.18], [-7.772, 13.816, 16.272], [0.766, 2.654, 16.257], [-8.434, 9.271, 16.261], [1.094, 4.971, 18.509], [-0.866, 3.0, 18.538], [-11.359, 12.174, 18.56], [-9.382, 14.131, 18.586], [-2.156, 5.647, 18.456], [-0.197, 7.609, 18.478], [-4.775, 10.887, 18.504], [-6.742, 8.941, 18.53], [-5.421, 6.323, 18.432], [-3.452, 8.285, 18.454], [-8.067, 11.532, 18.562], [-6.116, 13.511, 18.59], [0.769, 2.692, 20.847], [2.731, 4.65, 20.848], [-7.737, 13.818, 20.895], [-9.712, 11.856, 20.897], [-2.496, 3.356, 20.792], [-0.526, 5.318, 20.785], [-5.098, 8.594, 20.795], [-3.144, 10.573, 20.795], [-1.834, 7.942, 20.75], [-3.781, 5.976, 20.759], [-8.384, 9.225, 20.855], [-6.409, 11.199, 20.85]]}}, {"contact_face": "(110)", "contact_strains_percent": [5.7, -3.5], "area_angstrom2": 77.2, "formula": "As25Ga43Os24P20Zr32", "electron_barrier_eV": 0.95, "hole_barrier_eV": 0.86, "interface_energy_J_per_m2": 0.88, "rough_electron_barriers_at_the_semiconductors_upper_and_lower_faces_from_the_field_in_its_middle_eV": [1.35, 0.54], "k_mesh": [6, 2, 1], "largest_force_eV_per_angstrom": 0.093, "relaxation_settled": true, "thickest_mixed_layer_angstrom": 2.2, "contact_atoms": 56, "contact_atoms_over_3.6_angstrom_from_the_semiconductors": 28, "structure_from_the_learned_potential": {"lattice_angstrom": [[3.93, 3.931, 0.0], [-11.791, 7.861, 0.0], [3.412, -1.647, 37.661]], "species": ["Zr", "Zr", "Zr", "Zr", "Zr", "Os", "Os", "Os", "Os", "Os", "Ga", "Ga", "Os", "Zr", "Zr", "Os", "Zr", "Zr", "Zr", "Ga", "As", "As", "Zr", "As", "As", "As", "Ga", "Ga", "Ga", "Ga", "Ga", "P", "P", "P", "P", "P", "Ga", "Ga", "Ga", "Ga", "Ga", "As", "As", "As", "As", "As", "Ga", "Ga", "Ga", "Ga", "Ga", "P", "P", "P", "P", "P", "Ga", "Ga", "Ga", "Ga", "Ga", "As", "As", "As", "As", "As", "Ga", "Ga", "Ga", "Ga", "Ga", "P", "P", "P", "P", "P", "Ga", "Ga", "Ga", "Ga", "Ga", "As", "As", "As", "As", "As", "Ga", "Ga", "Ga", "Ga", "Ga", "P", "P", "P", "P", "P", "Ga", "Ga", "Ga", "Ga", "Ga", "As", "As", "Zr", "As", "Zr", "Os", "Zr", "Zr", "Zr", "Zr", "As", "As", "Os", "Zr", "Os", "Os", "Os", "Zr", "Os", "Os", "Zr", "Zr", "Zr", "Zr", "Os", "Zr", "Os", "Zr", "Os", "Zr", "Os", "Zr", "Os", "Zr", "Os", "Zr", "Os", "Zr", "Os", "Zr", "Os", "Zr", "Os"], "cartesian_positions_angstrom": [[-2.825, 7.236, -15.047], [-8.132, 9.511, -14.985], [-2.105, 3.942, -14.917], [2.778, 4.628, -14.819], [-7.465, 6.406, -14.99], [-0.209, 5.985, -14.853], [-5.514, 8.382, -14.937], [0.676, 2.815, -14.815], [-10.132, 7.58, -14.88], [-4.731, 5.238, -14.878], [-1.181, 2.436, -12.769], [-2.465, 5.716, -12.845], [-7.077, 4.912, -12.823], [0.524, 4.615, -12.576], [-10.041, 9.437, -12.598], [-7.71, 7.877, -12.554], [-5.961, 10.029, -12.569], [-5.119, 6.926, -12.568], [-4.585, 3.799, -12.452], [3.423, 3.884, -11.971], [-7.73, 6.016, -10.725], [-7.905, 9.568, -10.613], [-1.974, 4.007, -10.663], [0.088, 2.089, -10.398], [-4.049, 5.836, -10.333], [-0.003, 5.98, -10.271], [-5.836, 9.782, -9.166], [-9.756, 9.759, -8.942], [-5.982, 5.912, -8.93], [-2.064, 6.114, -8.867], [-1.92, 1.835, -8.855], [-9.809, 7.769, -7.698], [-5.924, 7.909, -7.678], [-1.945, 3.951, -7.64], [2.041, 3.845, -7.584], [-5.972, 4.025, -7.518], [-7.865, 7.864, -6.293], [-3.927, 3.936, -6.265], [-4.021, 7.866, -6.238], [0.075, -0.011, -6.254], [0.018, 3.931, -6.269], [-7.861, 9.827, -4.842], [-3.93, 5.896, -4.842], [-7.861, 5.896, -4.842], [0.0, 1.965, -4.842], [0.0, 5.896, -4.842], [-9.826, 9.827, -3.402], [-5.896, 5.896, -3.402], [-5.896, 9.827, -3.402], [-1.965, 1.965, -3.402], [-1.965, 5.896, -3.402], [-9.826, 7.862, -2.06], [-5.896, 3.931, -2.06], [-5.896, 7.862, -2.06], [1.965, 3.931, -2.06], [-1.965, 3.931, -2.06], [-7.861, 7.862, -0.719], [-3.93, 3.931, -0.719], [-3.93, 7.862, -0.719], [0.0, 0.0, -0.719], [0.0, 3.931, -0.719], [-7.861, 9.827, 0.719], [-3.93, 5.896, 0.719], [-7.861, 5.896, 0.719], [0.0, 1.965, 0.719], [0.0, 5.896, 0.719], [-9.826, 9.827, 2.159], [-5.896, 5.896, 2.159], [-5.896, 9.827, 2.159], [-1.965, 1.965, 2.159], [-1.965, 5.896, 2.159], [-9.826, 7.862, 3.501], [-5.896, 3.931, 3.501], [-5.896, 7.862, 3.501], [1.965, 3.931, 3.501], [-1.965, 3.931, 3.501], [-7.861, 7.862, 4.842], [-3.93, 3.931, 4.842], [-3.93, 7.862, 4.842], [0.0, 0.0, 4.842], [0.0, 3.931, 4.842], [-7.989, 9.852, 6.227], [-3.826, 5.879, 6.26], [-7.87, 5.892, 6.238], [-0.002, 1.95, 6.313], [0.034, 5.901, 6.378], [-6.01, 9.925, 7.539], [-5.82, 5.808, 7.578], [1.924, 1.958, 7.812], [-1.892, 1.936, 7.846], [-1.946, 5.941, 7.86], [-6.09, 7.866, 8.649], [-9.807, 7.79, 9.099], [-5.847, 4.022, 9.138], [-1.724, 3.951, 9.203], [1.963, 3.863, 9.261], [-4.192, 8.373, 9.746], [-7.726, 7.213, 10.243], [-7.809, 11.492, 10.464], [0.078, 4.379, 10.796], [-2.822, 3.264, 11.129], [-4.309, 6.468, 11.399], [-7.366, 9.269, 11.628], [-6.35, 4.68, 11.756], [-0.495, 1.063, 12.601], [0.722, 5.554, 13.302], [-1.11, 3.481, 13.387], [-10.288, 7.253, 13.568], [1.764, 2.675, 13.422], [-5.482, 7.728, 13.54], [-3.303, 5.264, 13.482], [-7.814, 6.087, 13.607], [-1.275, 7.182, 13.707], [-8.013, 8.923, 13.95], [-0.842, 1.876, 15.658], [-3.515, 3.221, 15.726], [1.047, 3.906, 15.788], [-5.457, 9.394, 15.89], [-6.536, 4.41, 15.671], [-4.481, 6.36, 15.831], [-10.076, 8.586, 15.989], [-1.548, 5.15, 15.804], [-8.116, 10.579, 16.042], [-7.379, 7.407, 16.064], [0.674, 5.524, 18.067], [-0.615, 0.394, 18.213], [-4.045, 4.738, 18.031], [-1.308, 3.546, 18.059], [-4.868, 7.857, 18.136], [-2.084, 6.72, 18.055], [-9.662, 7.05, 18.275], [-6.843, 5.88, 18.181], [1.34, 2.346, 18.197], [-7.678, 9.017, 18.274], [-1.714, 5.133, 20.368], [0.968, 3.917, 20.443], [-6.39, 4.34, 20.377], [-3.676, 3.177, 20.356], [-7.23, 7.461, 20.515], [-4.431, 6.311, 20.39], [-8.079, 10.592, 20.547], [-5.269, 9.42, 20.495], [-0.984, 1.961, 20.426], [-10.045, 8.612, 20.541]]}, "structure_relaxed_in_r2scan": {"lattice_angstrom": [[3.93, 3.931, 0.0], [-11.791, 7.861, 0.0], [3.402, -1.639, 37.676]], "species": ["Zr", "Zr", "Zr", "Zr", "Zr", "Os", "Os", "Os", "Os", "Os", "Ga", "Ga", "Os", "Zr", "Zr", "Os", "Zr", "Zr", "Zr", "Ga", "As", "As", "Zr", "As", "As", "As", "Ga", "Ga", "Ga", "Ga", "Ga", "P", "P", "P", "P", "P", "Ga", "Ga", "Ga", "Ga", "Ga", "As", "As", "As", "As", "As", "Ga", "Ga", "Ga", "Ga", "Ga", "P", "P", "P", "P", "P", "Ga", "Ga", "Ga", "Ga", "Ga", "As", "As", "As", "As", "As", "Ga", "Ga", "Ga", "Ga", "Ga", "P", "P", "P", "P", "P", "Ga", "Ga", "Ga", "Ga", "Ga", "As", "As", "As", "As", "As", "Ga", "Ga", "Ga", "Ga", "Ga", "P", "P", "P", "P", "P", "Ga", "Ga", "Ga", "Ga", "Ga", "As", "As", "Zr", "As", "Zr", "Os", "Zr", "Zr", "Zr", "Zr", "As", "As", "Os", "Zr", "Os", "Os", "Os", "Zr", "Os", "Os", "Zr", "Zr", "Zr", "Zr", "Os", "Zr", "Os", "Zr", "Os", "Zr", "Os", "Zr", "Os", "Zr", "Os", "Zr", "Os", "Zr", "Os", "Zr", "Os", "Zr", "Os"], "cartesian_positions_angstrom": [[-2.815, 7.219, -15.026], [-8.161, 9.523, -14.976], [-2.098, 3.974, -15.0], [2.797, 4.662, -14.845], [-7.458, 6.415, -15.014], [-0.177, 5.986, -14.898], [-5.515, 8.39, -14.943], [0.722, 2.811, -14.832], [-10.144, 7.558, -14.9], [-4.74, 5.247, -14.925], [-1.352, 2.49, -12.772], [-2.328, 5.655, -12.804], [-7.031, 4.942, -12.846], [0.52, 4.556, -12.59], [-10.122, 9.373, -12.576], [-7.718, 7.919, -12.572], [-5.941, 10.028, -12.591], [-5.104, 6.944, -12.578], [-4.562, 3.859, -12.447], [3.315, 3.886, -11.931], [-7.712, 6.02, -10.737], [-7.898, 9.599, -10.626], [-1.967, 3.979, -10.623], [0.077, 2.092, -10.4], [-4.032, 5.862, -10.35], [-0.024, 5.975, -10.326], [-5.819, 9.794, -9.186], [-9.773, 9.747, -8.95], [-5.954, 5.913, -8.928], [-2.06, 6.129, -8.859], [-1.931, 1.787, -8.874], [-9.802, 7.77, -7.689], [-5.916, 7.912, -7.68], [-1.952, 3.946, -7.666], [2.029, 3.826, -7.57], [-5.965, 4.032, -7.502], [-7.858, 7.864, -6.304], [-3.913, 3.936, -6.279], [-4.019, 7.866, -6.245], [0.075, -0.012, -6.265], [-0.001, 3.928, -6.284], [-7.861, 9.827, -4.842], [-3.93, 5.896, -4.842], [-7.861, 5.896, -4.842], [0.0, 1.965, -4.842], [0.0, 5.896, -4.842], [-9.826, 9.827, -3.402], [-5.896, 5.896, -3.402], [-5.896, 9.827, -3.402], [-1.965, 1.965, -3.402], [-1.965, 5.896, -3.402], [-9.826, 7.862, -2.06], [-5.896, 3.931, -2.06], [-5.896, 7.862, -2.06], [1.965, 3.931, -2.06], [-1.965, 3.931, -2.06], [-7.861, 7.862, -0.719], [-3.93, 3.931, -0.719], [-3.93, 7.862, -0.719], [0.0, 0.0, -0.719], [0.0, 3.931, -0.719], [-7.861, 9.827, 0.719], [-3.93, 5.896, 0.719], [-7.861, 5.896, 0.719], [0.0, 1.965, 0.719], [0.0, 5.896, 0.719], [-9.826, 9.827, 2.159], [-5.896, 5.896, 2.159], [-5.896, 9.827, 2.159], [-1.965, 1.965, 2.159], [-1.965, 5.896, 2.159], [-9.826, 7.862, 3.501], [-5.896, 3.931, 3.501], [-5.896, 7.862, 3.501], [1.965, 3.931, 3.501], [-1.965, 3.931, 3.501], [-7.861, 7.862, 4.842], [-3.93, 3.931, 4.842], [-3.93, 7.862, 4.842], [0.0, 0.0, 4.842], [0.0, 3.931, 4.842], [-7.989, 9.85, 6.223], [-3.824, 5.88, 6.25], [-7.87, 5.892, 6.237], [-0.004, 1.95, 6.301], [0.02, 5.903, 6.376], [-6.011, 9.921, 7.543], [-5.815, 5.81, 7.576], [1.921, 1.953, 7.806], [-1.895, 1.942, 7.842], [-1.961, 5.942, 7.872], [-6.077, 7.863, 8.653], [-9.804, 7.792, 9.085], [-5.858, 4.03, 9.121], [-1.719, 3.944, 9.213], [1.965, 3.862, 9.226], [-4.196, 8.39, 9.788], [-7.732, 7.214, 10.246], [-7.81, 11.5, 10.441], [0.127, 4.402, 10.795], [-2.724, 3.227, 11.182], [-4.279, 6.439, 11.389], [-7.281, 9.273, 11.612], [-6.292, 4.647, 11.762], [-0.495, 0.987, 12.582], [0.74, 5.524, 13.349], [-1.09, 3.491, 13.394], [-10.271, 7.196, 13.596], [1.732, 2.614, 13.445], [-5.456, 7.725, 13.566], [-3.269, 5.286, 13.491], [-7.783, 6.075, 13.574], [-1.242, 7.179, 13.722], [-8.086, 8.9, 13.928], [-0.849, 1.893, 15.687], [-3.487, 3.24, 15.732], [1.067, 3.917, 15.792], [-5.441, 9.42, 15.89], [-6.531, 4.415, 15.663], [-4.526, 6.397, 15.837], [-10.116, 8.568, 15.978], [-1.536, 5.176, 15.796], [-8.142, 10.568, 16.022], [-7.355, 7.427, 16.043], [0.66, 5.534, 18.069], [-0.613, 0.396, 18.206], [-4.047, 4.759, 18.022], [-1.32, 3.552, 18.068], [-4.86, 7.881, 18.135], [-2.083, 6.736, 18.072], [-9.649, 7.065, 18.245], [-6.832, 5.898, 18.191], [1.343, 2.35, 18.188], [-7.664, 9.027, 18.273], [-1.719, 5.144, 20.369], [0.972, 3.936, 20.429], [-6.392, 4.349, 20.397], [-3.684, 3.189, 20.372], [-7.224, 7.467, 20.498], [-4.434, 6.333, 20.4], [-8.059, 10.618, 20.526], [-5.272, 9.437, 20.49], [-1.0, 1.979, 20.421], [-10.014, 8.633, 20.515]]}}], "notes_on_the_results": {"notes": ["in cells 1, 2 and 3 the two interfaces together are rich in the semiconductor's anions, as the search could choose among a face's endings and add atoms; a real contact with fewer to draw on could have another barrier", "the chemical potentials given are in the middle of the range that the two crystals allow; the search could add or remove atoms at those, as if from a reservoir, and the interface energy includes what that gained; had the two crystals been their only source, with pure elements left over, the same cells would give about 1.5 J/m², or less if those elements reacted in turn", "in all of its cells the two crystals have mixed, so the interface isn't abrupt: the barrier there is that of the mixed layer found, and not of the contact's own crystal and face, and the interface energy includes the heat of that reaction, as far as this thin cell and short search let it go"]}, "run_times": ["structure search with the learned potential PET-MAD, 6 runs (144 to 185 atoms): 400 to 825 s each on 16 vCPUs (AMD EPYC, Intel Xeon).", "r²SCAN relaxation in our DFT code, 4 runs (144 to 185 atoms): 386 to 473 s each on 16 vCPUs (AMD EPYC, Intel Xeon).", "r²SCAN single point in our DFT code (182 atoms): 210 s on 60 vCPUs (AMD EPYC).", "r²SCAN single point in our DFT code, 2 runs (183 to 185 atoms): 118 to 198 s each on 60 vCPUs (AMD EPYC).", "r²SCAN single point in our DFT code (144 atoms): 216 s on 16 vCPUs (Intel Xeon)."]}